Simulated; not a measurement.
{"material": "amorphous Sm₀.₉Nb₀.₁O₁.₁₆N₀.₂₉ on GaN", "family": "amorphous insulators on GaN and silicon carbide", "design": {"channel": "GaN", "host": "Sm", "guest": "Nb", "share": 0.1, "nitrogen": 0.2}, "what": "band alignment of amorphous Sm₀.₉Nb₀.₁O₁.₁₆N₀.₂₉ on GaN(0001)", "method": "The line-up is the mean of 10 stacks in r²SCAN, and the insulator's edges are the median of 6 vibrating cells in dielectric-dependent PBE0. All were quenched with the learned potential PET-MAD. The channel's edges are HSE06's, with spin–orbit coupling. The code is our DFT code, but for the channel's lattice and spin–orbit shift and the permittivity, which are VASP's. The interfaces are abrupt, with no interlayer. A stack has a gap if r²SCAN gives it over 0.3 eV at its one k-point. The others are averaged in, and the barriers are unsound if they are the majority. The optical permittivity is from r²SCAN in VASP.", "check_against_measurements": {"summary": "Barriers for holes were compared with 18 photoemission values from three groups, mostly of simple oxides on GaN. A change of insulator within one group's values was 0.63 eV off, against 1.03 eV for predicting no change, but among the metal oxides alone it was hardly better than predicting no change. Barriers for electrons failed the same check (1.6 eV off, no better than no change), and oxynitrides, the interface's own dipole and the other properties are unchecked.", "properties": {"barrier for holes": {"bar": "missed, with an error in a change of 0.63 eV, where 0.5 was allowed and predicting no change gives 1.03", "least_change_taken_as_resolved": "0.65 eV"}}, "failed": {"barrier for electrons": "an error in a change of 1.63 eV, against a bar of 0.50 and 1.60 for predicting no change"}}, "known_limit": "Against 12 measured cases on GaN and SiC, ten of this method's conduction edges were within about 0.8 eV, as often high as low. MgO's was about 3 eV too low, and that of an oxide of Al and Ti 1.5 eV too high. So a change in the barrier for electrons between insulators was no better than predicting none. Where our DFT code holds a lanthanide's 4f shell in the core, it uses pslibrary's PAW files with an added f projector. That projector was set by agreement with VASP, so a repeat in VASP isn't wholly independent.", "caveats": ["The learned potential treated Sm as Y. DFT has Sm with its 4f shell in the core, so the edges leave out any 4f levels.", "By our own rule, a cell is partly crystallised if its cations' strongest Bragg peak is over half a perfect crystal's. Glassy ones have 0.15 to 0.4 of it, and some lie between.", "The hybrid's gaps of these glasses can miss those of real films by about 2 eV either way. Silica's is 9.9 eV against a measured 8.9 (Afanas'ev and Stesmans, 2000), and MgO's barriers on GaN are 2.3 eV for holes and 0.1 for electrons, against a measured 1.2 and 2.8 (Supardan and colleagues, 2019)."], "percent_of_stacks_with_a_gap": 100.0, "channel_gap_ev": 3.154, "values": {"electron_barrier_ev": 1.345, "hole_barrier_ev": -0.644, "insulator_gap_ev": 3.855, "density_g_cm3": 6.76, "optical_permittivity": 4.467}, "standard_errors_of_sampling": {"electron_barrier_ev": 0.11, "hole_barrier_ev": 0.135, "insulator_gap_ev": 0.11, "density_g_cm3": 0.073, "optical_permittivity": 0.052}, "partly_crystallised_but_counted_with_the_rest": {"stacks": "1 of 10", "cells_of_the_glass": "1 of 6"}, "definitions": "The barrier for holes is the channel's valence edge less the insulator's, and that for electrons is the insulator's conduction edge less the channel's. By our own rule, the glass's valence edge passes over one filled level for every 20 anions, which in oxides usually puts it 0.2 to 0.7 eV under the highest, and with nitrogen can put it further. Its conduction edge passes over up to as many empty levels that are spread over fewer than ten atoms.", "run_times": ["r²SCAN and HSE06 on the channel's crystal in our DFT code (4 atoms): 11 s on 16 vCPUs (Intel Xeon).", "melt, quench and vibrations of the glass with PET-MAD, 6 runs (98 atoms): 893 to 1,673 s each on 4 vCPUs (Intel Xeon).", "r²SCAN relaxation of the glass in our DFT code, 6 runs (98 atoms): 257 to 866 s each on 16 vCPUs (AMD EPYC, Intel Xeon).", "levels of the glass in our DFT code, once with HSE06 and twice with dielectric-dependent PBE0, 6 runs (98 atoms): 407 to 1,509 s each on 16 vCPUs (Intel Xeon).", "melt and quench of the insulator on the channel with PET-MAD, 10 runs (279 atoms): 781 to 1,547 s each on 16 vCPUs (AMD EPYC, Intel Xeon).", "r²SCAN relaxation of the stack in our DFT code, 10 runs (369 atoms): 558 to 919 s each on 16 vCPUs (AMD EPYC, Intel Xeon)."]}